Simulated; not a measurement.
{"formula": "BaFeGe2", "space_group": "C2/m", "property": "plasma frequency and Fermi velocity", "method": {"name": "r²SCAN", "program": "The DFT code and BoltzTraP2 26.3.1", "known_error": "In our tests on 28 metals, its plasma frequencies missed the measured ones by 13% in the median and were mostly too high, most of all in the magnets Fe and FeSn, at 1.7 and 2.6 times the measured."}, "notes": ["BoltzTraP2 interpolated the bands from 1148 irreducible k-points. The sums over the Fermi surface are at 300 K, without spin–orbit coupling. The plasma frequency is Drude's, unscreened. All electrons are taken to have one mean free path λ, which isn't calculated. Correlations that make electrons heavier are left out.", "These are the figures of the magnetic order that is given, and can change much with that order.", "The remaining notes are on the crystal's structure and ground state.", "r²SCAN puts the magnetic metals Cr, Fe and Co too low in energy beside many of their compounds, so one that has been made can seem unstable, most of all where that element is among its competing phases.", "r²SCAN can give a metal moments that are too large, or that the real one lacks, and can choose the wrong order."], "caution": "The crystal's structure or ground state is in some doubt; see the notes after the results.", "values": {"plasma_frequency_eV": 2.09, "rms_fermi_velocity_1e5_m_per_s": 3.03, "resistivity_times_mean_free_path_1e-16_ohm_m2": 36.5, "lowest_plasma_frequency_eV": 1.62, "highest_plasma_frequency_eV": 2.7, "resistivity_times_mean_free_path_along_best_axis_1e-16_ohm_m2": 21.0, "resistivity_times_mean_free_path_along_worst_axis_1e-16_ohm_m2": 65.8}, "structure": {"cell": {"a": 17.417, "b": 4.825, "c": 4.418, "beta": 90.43}, "sites": [["Ba", "4i", 0.1025, 0, 0.2448], ["Fe", "4i", 0.3119, 0, 0.2738], ["Ge", "4i", 0.2488, 0, 0.7695], ["Ge", "4i", 0.4564, 0, 0.2577]], "relaxed_in": "r²SCAN", "starting_structure": "a guess, made by putting other elements into a known structure and scaling its cell"}, "ground_state": {"method": "r²SCAN", "program": "dft", "energy_above_hull_meV_per_atom": 190, "magnetic_order": "antiferromagnetic"}, "notes_on_the_results": {"notes": ["The plasma frequency is 2.70 eV along b, 1.79 along a and 1.62 along c, with a root mean square of 2.09. On their own k-mesh, these sums have 0.42 states per eV and atom at the Fermi level.", "The resistivity times λ is 21.0 × 10⁻¹⁶ Ω m² along b, 51.7 at 5° from a and 65.8 at 5° from the normal to the ab plane, with a harmonic mean of 36.5.", "The remaining notes are on the crystal's structure and ground state.", "The crystal's relaxation began in space group Cmcm with 8 atoms in the primitive cell, and didn't keep that symmetry.", "Against the structure on which the magnetic orders were first compared, the lowest one's relaxation strains the crystal by up to 2.2% and shifts atoms by up to 0.12 Å."]}, "run_times": {"this_property": ["r²SCAN single point with band energies, 8 runs (16 atoms, 288 k-points, spin-polarised): from 34 s (bands at 60 k-points) to 2.8 min (bands at 574 k-points) on 16 vCPUs, summing to 16 min.", "BoltzTraP2, band interpolation and Boltzmann transport, 4 runs (16 atoms, 18 bands): from 4 s (60 irreducible k-points) to 12 s (1,148 irreducible k-points) on 4 vCPUs (AMD EPYC), summing to 24 s.", "Together these used 4.2 vCPU-hours."]}}